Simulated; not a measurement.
{"fragment": "MoH2Cp2", "formula": "MoC10H12", "covered_by": "H*, 8 in the cell, or 4.6 a nm²", "abbreviations": {"Cp": "cyclopentadienyl, C5H5"}, "face": "Mo(110)", "about": "Part of a network of reactions for the thermal atomic layer deposition of Mo on itself. The slab was cut from the crystal at rev-vdW-DF2's lattice (a = 3.149 Å), and is 6.7 Å thick, with its lowest 50% of atoms held. In rev-vdW-DF2's tests of this slab with Cl, CO and an adatom, a finer k-mesh than the energies' moved an energy of adsorption by up to 0.03 eV (1.5%), a wider cell (where the site was the same) by 0.02 eV (0.8%), and more held layers by 0.02 eV (0.9%), where the percentages are of those energies' mean size. ", "method": "Plane-wave PAW DFT in our DFT code. rev-vdW-DF2 made the structures and vibrations, from starts that learned potentials proposed, and r²SCAN+rVV10, optB88-vdW and RPBE are single points on those structures. optB88-vdW is close kin to rev-vdW-DF2, so their agreement shows little. RPBE has no dispersion, so it binds large fragments too weakly, to the slab and to each other. A star marks what is adsorbed. Energies are electronic, with no zero-point energy unless they say so. PET-MAD ran with D3 dispersion. The slab is Mo100, with its lowest 50 atoms held, in a cell of 1.75 nm² by 25 Å, with a dipole correction. Its k-mesh is 2×2 shifted for structures and 3×3 for energies, which are extrapolated from a Gaussian smearing of 0.2 eV. Each energy had a search for lower electronic states. rev-vdW-DF2's also tested for a magnet, and the other methods have spin only where it found one. In a bond or a structure the slab's atoms are marked (s) and the layer's (l), and z is from the slab's highest atom under the layer alone. Atoms count as bonded within 1.22 times the sum of their covalent radii plus 0.1 Å, and hollows of different stacking aren't told apart. Wavenumbers are with the slab held still, so by the reduced mass the stretch of a bond to one of its atoms is too low, by up to about half where that atom is much the lighter. The layer is held still too, so the stretch of a heavy atom's bond to one of its light atoms can be several times too low. The layer's copies are spectators, and whatever the equation names is added to them. Every structure has that same count, which stay whole on the slab but are arranged anew, and its energy is taken against the layer alone, as its own search arranged it, which needn't be the lowest way. What is added can squeeze the spectators into the rest of a small cell, which can cost more than on a wide face at this coverage. Only a metal atom that is added, bare or in a complex, may bond to spectators, and not if one of its ligands is their like. Any other bond to one counts as another species, and so as another step. Whether such a layer would form, or last at a process's temperature, isn't tested here.", "the_layer_alone_in_rev-vdW-DF2": {"copies_by_their_bonds": {"H to 3 Mo": 8}}, "known_errors": ["Against 9 binding energies of H, O and small molecules on Ru, Rh and Ir, derived from measurements, the mean absolute error was 0.33 eV (29% of the mean size) in rev-vdW-DF2, 0.49 (43%) in r²SCAN+rVV10, 0.33 (29%) in optB88-vdW and 0.29 (25%) in RPBE. In rev-vdW-DF2, all of them were too strong. RPBE's error is mostly that of NH₃ and two alkanes, which it binds too weakly or not at all. In rev-vdW-DF2, 7 differences between them of over 0.2 eV (0.61 on average) were 25% off, and 100% had the right sign. So rev-vdW-DF2 missed our pass mark (0.2 eV and 25%, with differences under 50% off and 85% right in sign). Trends between faces are barely tested. No measured case had a halogen, a precursor or a large ligand, or was on Mo or a compound.", "In all 26 whole reactions that were checked against tabulated enthalpies (of metal halides, carbonyls and RuO₄), all four methods put the way from the gaseous precursor to the film too far uphill, by a mean 1.6 to 1.9 eV a molecule (47% to 57% of the mean size). Their spread doesn't show this error, and how it's shared among the steps is unknown.", "That check is of clean faces. Among spectators only two values were checked, water's binding among O on Ru and CO's barrier to burning among O on Rh (with 0.44 of a layer, against the measured 0.5), and the mean absolute error was 0.18 eV (20% of the mean size) in rev-vdW-DF2, 0.33 (37%) in r²SCAN+rVV10, 0.18 (21%) in optB88-vdW and 0.27 (30%) in RPBE. These are too few for a pass.", "A lower arrangement may exist. A fragment that is no step's reactant has seldom had such a start.", "Of 161 random states and tops on covered faces, a search twice as long from another seed found one lower by over 0.1 eV for 29 (18%), by 1.12 eV at most, and only a higher one for 25. It found one for 1 of the 2 that had none.", "In 14 random cases with no spin in the narrower cells, VASP's r²SCAN+rVV10 gave the saddles' heights over their two ends within 0.008 eV of this program's on average (1.0% of their mean size), and 0.04 eV at worst."], "search": "The learned potential PET-MAD relaxed 56 starts, and then 80 changes to the lowest. The starts brought the free molecule down onto the layer or into a hole in it, or took its poses from the clean face, so a lower form may lie behind a barrier. One more had DFT's state on the clean face, held while the spectators settled. Some were set aside, as it broke up (1 start); it bonded to a spectator (1 start). Another learned potential relaxed the lowest again. DFT relaxed 5 of the proposed structures.", "reaction": "MoH2Cp2(g) → MoH2Cp2*", "its_energy_eV": {"covered": {"rev-vdW-DF2": -4.48, "r²SCAN+rVV10": -4.9, "optB88-vdW": -4.26, "RPBE": -2.18, "range": "2.72 eV, 69% of their mean size (0.64 eV without RPBE)", "signs": "agree"}, "clean": {"rev-vdW-DF2": -4.62, "r²SCAN+rVV10": -5.03, "optB88-vdW": -4.42, "RPBE": -2.34}}, "rise_from_the_clean_face_eV": {"rev-vdW-DF2": 0.14, "r²SCAN+rVV10": 0.13, "optB88-vdW": 0.16, "RPBE": 0.16, "range": "0.03 eV, 20% of their mean size (0.03 eV without RPBE)", "signs": "agree"}, "entrance": "PET-MAD pressed the molecule through the layer onto the slab and lifted it off in several ways, and DFT relaxed only the highest point of the lowest one or two, with the height of its centre held and springs that keep its bonds from stretching far, which can raise it. A point whose layer then moved by over 0.8 Å is passed over, so the easiest way in may be lower. It lay 3.2 Å from the slab, and at -0.64 eV against the free molecule in rev-vdW-DF2. So no clear barrier over the gas was seen, but the potential may hide one further in.", "in_rev-vdW-DF2": {"bonded": "Mo to 4 Mo; C to 2 Mo (×4); C to 1 Mo; H to 1 Mo (×2)", "bonded_on_the_clean_face": "Mo to 4 Mo; C to 2 Mo (×4); C to 1 Mo; H to 1 Mo (×2)", "bonds_to_the_slab_Å": {"Mo1–Mo(s)": [2.7, 2.71, 2.86, 3.19], "C2–Mo(s)": [2.33, 2.56], "C4–Mo(s)": [2.31, 2.62], "C6–Mo(s)": [2.18], "C8–Mo(s)": [2.32, 2.63], "C10–Mo(s)": [2.33, 2.58], "H22–Mo(s)": [1.91], "H23–Mo(s)": [1.92]}, "own_bonds_Å": {"C2–C4": 1.49, "Mo1–C6": 2.44, "C4–C6": 1.49, "Mo1–H7": 2.08, "C6–C8": 1.49, "C2–C10": 1.49, "C8–C10": 1.49, "Mo1–C12": 2.34, "Mo1–C14": 2.31, "C12–C14": 1.43, "Mo1–C16": 2.31, "C14–C16": 1.44, "Mo1–C18": 2.34, "C16–C18": 1.43, "Mo1–C20": 2.34, "C12–C20": 1.43, "C18–C20": 1.43, "Mo1–H22": 1.85, "Mo1–H23": 1.85}, "bader_charge_e": -1.47, "bader_charges_e": {"Mo1": 0.84, "C2": -0.27, "C4": -0.24, "C6": -0.31, "C8": -0.24, "C10": -0.26, "C12": -0.11, "C14": -0.14, "C16": -0.14, "C18": -0.11, "C20": -0.2}, "work_function_eV": {"the_layer_alone": 4.85, "with_it": 3.93}, "wavenumbers_cm-1": "52 64 98 102 110 131 153 188 207 273 287 327 338 353 407 526 530 536 562 573 595 698 703 747 760 777 789 801 809 813 833 847 862 880 896 919 939 946 955 976 994 1022 1025 1043 1089 1113 1144 1153 1189 1190 1218 1241 1271 1276 1292 1336 1341 1387 1393 2585 2765 3019 3022 3033 3044 3129 3132 3141 3150", "to_the_nearest_spectators_Å": ["H23–H(l) 3.20", "H11–H(l) 3.43", "H3–H(l) 3.45"], "structure_Å": "Mo1 0.00 0.00 2.14; C2 4.29 -2.15 2.00; H3 5.19 -2.11 2.62; C4 3.38 -0.96 2.00; H5 3.71 -0.03 2.48; C6 1.98 -1.41 2.21; H7 1.48 -1.05 3.16; C8 2.02 -2.89 2.01; H9 1.24 -3.50 2.49; C10 3.43 -3.36 2.00; H11 3.70 -4.22 2.62; C12 -0.68 1.89 3.33; H13 -0.29 2.88 3.10; C14 -0.11 0.95 4.24; H15 0.78 1.11 4.85; C16 -0.93 -0.22 4.24; H17 -0.79 -1.12 4.84; C18 -2.01 0.00 3.33; H19 -2.81 -0.69 3.09; C20 -1.85 1.30 2.75; H21 -2.62 1.85 2.17; H22 1.45 1.08 1.74; H23 -0.55 -1.72 1.74; Mo(s) -1.97 1.39 0.05; Mo(s) -1.19 -1.19 0.02; Mo(s) 0.73 1.52 0.02; Mo(s) 1.61 -1.15 0.07; Mo(s) 5.13 -3.63 0.08; Mo(s) 4.35 -1.12 -0.09; Mo(s) 2.50 -3.74 -0.09; H(l) -1.70 -4.64 1.09; H(l) 4.70 -7.14 1.13; H(l) 8.30 -2.05 1.12"}, "doubts": ["Some of these results are doubtful; see the notes after them."], "notes_on_the_results": {"doubts": ["MoH2Cp2* has a ring that lies on the surface, and holds its Mo by only one carbon, so it's well on the way to splitting.", "MoH2Cp2* on the clean face has a ring that lies on the slab, and holds its Mo by only one carbon, so it's well on the way to splitting.", "In rev-vdW-DF2 2 of 5 starts of MoH2Cp2* on the clean face didn't stay as they were. The lowest of those became MoH2(cyclo[CCHCHCHCH])(Cp)* + H*, 0.69 eV below the given state, which may be short-lived.", "On PET-MAD 19 of 64 starts of MoH2Cp2* on the clean face broke up, so it may split as it lands. Its state is only the lowest that stayed whole."]}, "run_times": ["a search for a fragment's layers with the learned potential PET-MAD (142 atoms): 2,122 s on 16 vCPUs (AMD EPYC).", "anneals by molecular dynamics, and relaxations with a learned potential, and not DFT (108 atoms): 107 s on one shared H100.", "relaxations with a learned potential, and not DFT, 2 runs (108 to 131 atoms): 2 to 3 s each on one shared H100.", "rev-vdW-DF2 relaxation of a slab in our DFT code, 9 runs (108 to 131 atoms): 71 to 1,404 s each on 16 vCPUs (AMD EPYC, Intel Xeon).", "rev-vdW-DF2 single point on a slab in our DFT code, with a search for lower electronic states, 5 runs (108 to 131 atoms): 48 to 902 s each on 16 vCPUs (AMD EPYC).", "a search for a fragment's poses with the learned potential PET-MAD (123 atoms): 732 s on 16 vCPUs (AMD EPYC).", "a search for a fragment's poses among spectators with the learned potential PET-MAD, 2 runs (131 atoms): 1,092 to 1,332 s each on 16 vCPUs (AMD EPYC).", "a search for spectators' places around a held fragment with the learned potential PET-MAD (131 atoms): 96 s on 16 vCPUs (Intel Xeon).", "a run of our DFT code that needed more memory, 2 runs (108 atoms): 444 to 527 s each on 16 vCPUs (AMD EPYC).", "rev-vdW-DF2 single point on a slab in our DFT code, with a search for lower electronic states, 3 runs (108 to 131 atoms): 205 to 353 s each on 32 vCPUs (AMD EPYC).", "r²SCAN+rVV10 single point on a slab in our DFT code, with a search for lower electronic states, 4 runs (108 to 131 atoms): 216 to 511 s each on 16 vCPUs (AMD EPYC).", "optB88-vdW single point on a slab in our DFT code, with a search for lower electronic states, 4 runs (108 to 131 atoms): 85 to 177 s each on 16 vCPUs (AMD EPYC).", "RPBE single point on a slab in our DFT code, with a search for lower electronic states, 4 runs (108 to 131 atoms): 67 to 165 s each on 16 vCPUs (AMD EPYC, Intel Xeon).", "rev-vdW-DF2 force constants of an adsorbate by finite differences in our DFT code, 4 runs (131 atoms): 1,376 to 2,951 s each on 16 vCPUs (AMD EPYC, Intel Xeon).", "rev-vdW-DF2 relaxation with a molecule's height held in our DFT code, with the learned potential PET-MAD choosing the steps, 2 runs (131 atoms): 605 to 1,894 s each on 16 vCPUs (AMD EPYC)."]}